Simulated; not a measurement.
{"material": "amorphous Ge₄₀Se₃₉S₂₁", "nominal_atomic_percent": {"Ge": 40.0, "S": 21.0, "Se": 39.0}, "how_its_cells_were_made": "A learned potential (a NEP) cooled 6 melts of about 100 atoms (starting temperature 1200 K) at 0.7 K/ps, under 0.3 GPa, and another, PET-MAD, annealed them. VASP, in r²SCAN+rVV10 without spin, then relaxed each glass's atoms and volume at 0 K. The melts were cooled under a load, which was chosen to bring six trial glasses near their measured densities. So fast a quench leaves more disorder than a real glass has, and the composition may really crystallise or unmix.", "cell": "Number 1 of 6. One cell's values scatter about the glass's.", "atoms_in_the_cell": {"Ge": 40, "S": 21, "Se": 39}, "structure": {"method": "A learned potential's quench, last relaxed in r²SCAN+rVV10 by our DFT code.", "cubic_cell_side_angstrom": 14.086, "positions_angstrom": {"Ge": [[4.05, 9.09, 9.74], [13.36, 12.28, 11.46], [0.17, 5.64, 1.86], [6.89, 7.65, 3.85], [4.03, 8.9, 5.84], [9.41, 9.75, 2.31], [11.51, 8.91, 13.71], [10.45, 8.23, 9.61], [9.87, 13.84, 7.37], [6.99, 7.06, 10.44], [8.06, 12.01, 13.94], [13.51, 2.98, 0.4], [1.75, 3.04, 11.13], [5.44, 0.63, 6.99], [11.34, 10.95, 12.29], [3.36, 5.94, 12.23], [8.62, 3.72, 7.94], [13.9, 0.15, 7.05], [4.67, 13.22, 0.98], [4.74, 12.55, 4.45], [1.69, 14.06, 13.4], [2.15, 1.88, 5.39], [0.85, 7.26, 5.36], [7.27, 2.25, 5.17], [12.88, 10.92, 7.28], [10.44, 11.89, 5.16], [13.47, 13.99, 2.23], [5.39, 10.3, 2.68], [6.7, 4.32, 2.48], [11.31, 1.8, 10.06], [12.45, 3.42, 3.78], [12.67, 2.72, 12.0], [1.47, 9.71, 12.11], [3.56, 6.48, 2.13], [8.27, 1.25, 8.7], [4.91, 4.51, 10.84], [11.5, 5.9, 13.9], [12.62, 7.33, 7.67], [6.75, 4.98, 13.53], [5.51, 10.11, 12.68]], "S": [[9.14, 3.2, 5.66], [6.32, 9.09, 9.81], [9.56, 11.62, 7.21], [10.63, 0.05, 5.26], [3.64, 13.85, 2.84], [5.56, 7.98, 2.05], [9.87, 7.4, 13.57], [9.05, 6.5, 10.0], [5.55, 2.83, 6.53], [6.46, 7.02, 12.66], [1.09, 1.31, 1.06], [5.74, 5.72, 9.19], [0.58, 4.0, 3.47], [8.01, 9.85, 0.54], [6.74, 2.2, 3.02], [0.75, 12.28, 7.15], [2.16, 4.17, 13.02], [9.04, 7.78, 3.36], [10.64, 8.31, 7.34], [8.31, 4.87, 1.03], [3.91, 0.17, 13.24]], "Se": [[10.3, 12.66, 13.66], [6.39, 5.46, 4.51], [1.04, 2.07, 7.62], [3.59, 10.94, 11.17], [7.19, 13.99, 5.53], [13.97, 0.92, 4.69], [10.75, 4.16, 12.51], [12.07, 13.86, 8.72], [3.17, 10.26, 4.09], [6.79, 12.1, 12.0], [0.36, 8.85, 7.19], [3.41, 13.68, 6.33], [6.18, 0.1, 9.15], [11.83, 1.77, 1.77], [3.53, 10.24, 7.74], [0.09, 10.34, 10.24], [11.07, 3.43, 8.38], [1.01, 0.74, 11.27], [3.06, 7.49, 13.99], [11.73, 5.56, 2.2], [12.44, 10.8, 4.82], [8.74, 11.61, 3.56], [3.14, 6.7, 5.92], [2.47, 7.35, 10.35], [11.71, 9.61, 1.9], [0.65, 11.94, 13.67], [4.07, 10.93, 0.65], [13.4, 5.61, 6.21], [4.87, 4.46, 0.94], [3.53, 3.09, 9.58], [6.99, 13.55, 1.35], [13.35, 7.37, 13.39], [6.41, 8.95, 5.76], [9.73, 10.27, 10.58], [12.48, 7.05, 10.01], [6.68, 3.3, 11.9], [9.29, 0.82, 10.81], [0.71, 7.84, 3.13], [13.9, 4.09, 10.37]]}}, "density": {"method": "The volume that VASP's r²SCAN+rVV10 gave after the learned potential's quench.", "known_error": "It was about 4% under the measured density in 32 chalcogenide glasses and films.", "g_per_cm3": 3.96}, "thermal_conductivity": {"method": "Calculated by the harmonic theory of Allen and Feldman, in r²SCAN+rVV10 without spin, by our plane-wave PAW DFT code. That relaxed the cell's atoms again at its volume, to 0.003 eV/Å, and found its force constants by perturbation theory, at 300 eV and Γ. They were interpolated to 4×4×4 wavevectors, with the long-ranged forces of the Born charges. A mode's diffusivity sums its couplings to the others by the heat flux, and we gave that sum's delta function a Gaussian's standard deviation of 0.47 meV, which is four spacings of the lower half of the modes. The modes have Bose–Einstein statistics, and the structure is frozen at every temperature. Anharmonicity, the long free paths of sound waves, any electrons' heat and a film's interfaces are left out.", "known_error": "It usually reads low, and it failed its check on changes. For about 35 chalcogenide glasses and films at room temperature, it gave a median of about 0.75 of the measured value, and 0.6 to 1.15 for eight in ten. Most bulk selenides read about 0.7, as did Ge₂Sb₂Te₅, the best-measured film, while one laboratory's films and two Te-rich glasses mostly read high. It followed the changes among bulk Ge–Ga–Se glasses, but among like tellurides it did worse than assuming none. Other temperatures are unchecked, and many such glasses soften or crystallise below 600 K.", "at_300_k_w_per_m_k": 0.181, "along_x_y_and_z_at_300_k_w_per_m_k": [0.19, 0.16, 0.194], "by_temperature_w_per_m_k": {"100 K": 0.16, "150 K": 0.172, "200 K": 0.177, "250 K": 0.18, "300 K": 0.181, "400 K": 0.183, "500 K": 0.184, "600 K": 0.184}}, "dielectric_response": {"method": "Perturbation theory in r²SCAN+rVV10 by our DFT code, on one shifted k-point, with the ions' part from the harmonic modes at Γ. One soft mode can dominate that part in a cell.", "known_error": "These weren't checked against measurements, and defect levels in a quenched cell's gap can inflate them. In 99 chalcogenide cells the electronic constant was a median 6% above that of a method in VASP, and the static one 9%.", "electronic_dielectric_constant": 7.3, "static_dielectric_constant": 13.6, "mean_born_charges_e": {"Ge": 2.34, "S": -1.69, "Se": -1.49}}, "run_times": ["r²SCAN+rVV10 relaxation, perturbation theory with a field and Allen–Feldman sums in our DFT code (100 atoms): 951 s on 16 vCPUs (AMD EPYC)."]}